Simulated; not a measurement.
{"formula": "Ba2Nd2Fe4O11", "space_group": "Cmmm", "property": "relaxed structure and formation energy", "method": {"name": "r²SCAN+U (U = 2.5 eV on Fe)", "program": "our DFT code", "known_error": "On oxides and halides with a U in our tests, it missed measured formation enthalpies by 0.03 eV per atom and volumes by 1% on average. Its competing phases and elements may have used any of our builds. Put on one zero, their energies agreed within 0.13 meV per atom in nine of ten, but about one magnetic run in fifty ended in another state."}, "notes": ["A learned potential took the relaxation's first steps, and DFT finished it. No distortion of lower symmetry was looked for, except any that an order of spins or orbitals brings, so the crystal may be unstable against one.", "The hull is built from a list of measured and predicted phases of these elements, in the same method. Most of those were relaxed by a learned potential and then loosely by DFT, which in a few left the potential's cell as it was.", "The energies of the metals with a U, and of O₂, F₂ and Cl₂, each have a shift that is fitted to measured formation enthalpies.", "A label such as Fe1 counts that element's sites, in the structure's order.", "The formation energy is relative to bcc Ba, double hcp Nd, Fe's fitted energy and O₂'s fitted energy.", "Nd is calculated as trivalent, with its 4f electrons held in the core, so their moment and levels are left out. Its PAW file is pslibrary's, regenerated with an added f projector that was set by agreement with VASP.", "Holding 4f in the core leaves false steps in formation energy from one lanthanide to the next. In our tests against measurement, and relative to La₂O₃, the sesquioxides in plain r²SCAN are bound too weakly by 0.4 eV for each Pr, 0.25 for Nd and 0.1 for Sm, and too strongly by up to 0.1 for Tb to Er and 0.2 for Tm. Gd's and Lu's, with 4f in the valence, are 0.15 and 0.2 too weak on that scale. The steps are smaller in alloys. The energy above the hull mostly cancels these steps. A frozen 4f shell overstates the lanthanides' contraction. In our r²SCAN tests against measured cells, insulators' volumes were typically 2% too large with Pr or Nd and 1 to 2% too small with Dy to Tm, against 0.5% too large with Y, La or Lu.", "Its gap is called direct or indirect in the zone of the magnetic cell, which is twice as large as the crystal's primitive cell and folds its bands.", "In our tests on oxides, the gap in r²SCAN with a U missed measured ones by 0.5 eV on average, and was about as often too wide as too narrow.", "r²SCAN+U can choose the wrong magnetic order, or give one to a crystal that really has none."], "values": {"formation_energy_eV_per_atom": -2.605, "energy_above_hull_meV_per_atom": 2, "band_gap_eV": 2.33, "gap_is_direct": false, "least_direct_gap_eV": 2.59, "density_g_per_cm3": 6.57, "volume_Å3_per_atom": 12.8, "magnetic_order_without_4f_moments": "antiferromagnetic", "kind_of_order_is_decided_in_this_method": true, "net_moment_without_4f_moments_μB_per_formula_unit": 0.0, "dimensions_of_bonding": 3, "is_polar": false, "nearest_neighbours_Å": {"Fe–O": 1.91, "Nd–O": 2.56, "Ba–O": 2.79}, "neighbours": {"Ba": "12 O at 2.79 to 3.17 Å [BaO₁₂ cuboctahedron]", "Nd": "10 O at 2.56 to 2.68 Å", "Fe1": "5 O (1 at 1.91, 2 at 1.95 and 2 at 2.02 Å) [FeO₅ square pyramid]", "Fe2": "6 O at 1.93 to 2.09 Å [FeO₆ octahedron, angles 82 to 98°]", "O1": "2 Fe at 1.93 Å (180° apart) and 4 Nd at 2.68 Å", "O2, O3 and O5": "2 Fe at 1.95 to 2.09 Å (151 to 175° apart), 2 Nd at 2.56 to 2.60 Å and 2 Ba at 2.87 to 3.17 Å", "O4": "2 Fe at 1.91 and 2.01 Å (180° apart) and 4 Ba at 2.79 Å"}, "shortest_distances_of_other_pairs_Å": {"Nd–Fe": 3.31, "Ba–Fe": 3.41, "Nd–Nd": 3.68, "Fe–Fe": 3.86, "Ba–Nd": 3.9, "Ba–Ba": 3.91}, "lowest_mixture_of_other_formulas": [{"formula": "Ba2NdFe3O8", "space_group": "P4/mmm", "share_of_atoms": 0.737, "formation_energy_eV_per_atom": -2.536, "structure_is_by_analogy": true}, {"formula": "NdFeO3", "space_group": "Pnma", "share_of_atoms": 0.263, "formation_energy_eV_per_atom": -2.806, "structure_is_from": "the Materials Project"}], "energy_above_that_mixture_meV_per_atom": 2}, "measured": ["Measured at an unlisted temperature, in space group Pmna: a = 15.542 Å, b = 3.906 Å and c = 7.977 Å (Journal of Materials Chemistry 9, 789, 1998; COD 7221096). The relaxed volume is 0.4% larger. The relaxed crystal is more symmetric than the measured one: its cell's shape differs by strains of up to 0.2%, and its atoms are displaced by up to 0.09 Å. The measured crystal has twice as many atoms in its primitive cell.", "Measured on Ba2Nd2Fe4O11 (Pmna): volume 12.74 Å³/atom (diffraction)."], "structure": {"cell": {"a": 7.989, "b": 15.591, "c": 3.905}, "sites": [["Ba", "4e", 0.25, 0.25, 0], ["Nd", "4g", 0.27, 0, 0], ["Fe", "4j", 0, 0.125, 0.5], ["Fe", "4j", 0, 0.3761, 0.5], ["O", "2c", 0.5, 0, 0.5], ["O", "4i", 0, 0.0922, 0], ["O", "4i", 0, 0.3818, 0], ["O", "4j", 0, 0.2473, 0.5], ["O", "8q", 0.2411, 0.1055, 0.5]], "relaxed_in": "r²SCAN+U (U = 2.5 eV on Fe)", "before_relaxation": {"source": "a measured one from the Crystallography Open Database", "space_group": "Pmna", "cell": {"a": 15.542, "b": 3.906, "c": 7.977}, "sites": [["Ba", "4g", 0.25, 0.491, 0.25], ["Nd", "4h", 0, 0.497, 0.2331], ["Fe", "4e", 0.1237, 0, 0], ["Fe", "4e", 0.3739, 0, 0], ["O", "2a", 0, 0, 0], ["O", "4e", 0.2538, 0, 0], ["O", "4f", 0.12, 0.5, 0], ["O", "4f", 0.4076, 0.5, 0], ["O", "8i", 0.1052, 0.022, 0.2622]]}}, "notes_on_the_results": {"notes": ["The crystal's relaxation began in space group Pmna with 38 atoms in the primitive cell, and ended within 0.03 Å of the higher symmetry of space group Cmmm.", "Through its 12 O, Ba shares faces with 4 Ba, 2 Nd and 8 Fe, and corners with 4 Ba and 8 Nd. Through its 10 O, Nd shares faces with 2 Ba, 3 Nd and 4 Fe, edges with 1 Nd and 4 Fe, and corners with 8 Ba and 2 Nd. Through its 5 O, Fe1 shares faces with 4 Ba, edges with 4 Nd, and corners with 5 Fe (Fe–O–Fe 151 to 180°). Through its 6 O, Fe2 shares faces with 4 Ba and 4 Nd, and corners with 6 Fe (Fe–O–Fe 163 to 180°).", "No other structure of this formula was found to lie lower.", "The relaxed crystal is itself among the listed phases, one from the Materials Project, and the Materials Project or the COD lists a sample in its space group.", "Occupations of the d shells' natural orbitals, out of 1 for each spin, with U = 2.5 eV on Fe: Fe2, majority 1.00 × 3, 0.99, 0.98 and minority 0.30, 0.27, 0.11, 0.10 × 2; Fe1, majority 1.00 × 3, 0.98 × 2 and minority 0.30, 0.24, 0.15, 0.14, 0.10."]}, "run_times": {"relaxation_and_ground_state": ["The learned potential PET-OMat, first guess at the structure, which DFT may not use (38 atoms): 12 s on 4 vCPUs (AMD EPYC).", "Our DFT code, r²SCAN+U single point, 2 runs (38 atoms, spin-polarised): 46 s (16 k-points) and 52 s (20 k-points) on 4 vCPUs (AMD EPYC).", "Our DFT code, r²SCAN+U single point, 64 runs (spin-polarised): from 15 s (38 atoms, 30 k-points, light settings) to 67 s (76 atoms, 48 k-points) on 16 vCPUs (AMD EPYC), summing to 31 min.", "Our DFT code, r²SCAN+U relaxation, 2 runs (spin-polarised): 45 s (38 atoms, 36 k-points, 7 steps) and 73 s (76 atoms, 8 k-points, 6 steps) on 16 vCPUs (AMD EPYC).", "Our DFT code, r²SCAN+U single point (38 atoms, 30 k-points, light settings): 55 s on 4 vCPUs (AMD EPYC).", "Our DFT code, r²SCAN+U single point with band energies, 3 runs (38 atoms, 75 k-points, spin-polarised): from 37 s (bands at 10 k-points) to 56 s (bands at 30 k-points) on 16 vCPUs (AMD EPYC), summing to 2.5 min.", "Together these used 9.6 vCPU-hours."]}}